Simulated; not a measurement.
{"formula": "PdPb2", "space_group": "I4/mcm", "property": "sound speeds, the Debye temperature, and rough estimates of the thermal conductivity", "method": {"name": "Christoffel's equation for sound, starting from the crystal as relaxed in SCAN", "program": "VASP 6.6.1", "run_in": "SCAN", "by_quantity": ["Debye temperature, longitudinal speed of sound, transverse speed of sound: SCAN, from the elastic constants"], "in_general": "The elastic constants, from strained cells in the ground state's own method, give the speeds and the Debye temperature. Cahill's model gives the conductivity of a glass, and Slack's formula a rough one for the crystal, with no scattering calculated and the anharmonicity guessed from Poisson's ratio. In our test on 51 measured crystals, with r²SCAN's elastic constants, Slack's was typically off by a factor of 2.6, either way. The ground state's own program gives the stresses. Our own scripts fit the elastic constants to them, and apply the published formulas."}, "structure": {"cell": {"a": 6.888, "c": 5.904}, "sites": [["Pd", "4a", 0, 0, 0.25], ["Pb", "8h", 0.163, 0.663, 0]], "relaxed_in": "SCAN", "starting_structure": "a measured one from the Crystallography Open Database"}, "values": {"longitudinal_sound_speed_of_a_polycrystal_in_km/s": 2.87, "shear_sound_speed_of_a_polycrystal_in_km/s": 1.24, "Debye_mean_of_the_sound_speeds_in_km/s": 1.39, "highest_sound_speed_in_any_direction_in_km/s": 3.07, "lowest_sound_speed_in_any_direction_in_km/s": 0.98, "acoustic_impedance_of_a_polycrystal_in_MRayl": 35.4, "Debye_temperature_from_the_elastic_constants_in_K": 145, "least_lattice_thermal_conductivity_at_300_K_by_Cahill's_model_in_W/(m_K)": 0.36, "lattice_thermal_conductivity_at_300_K_by_Slack's_formula_in_W/(m_K)": null}, "notes_on_the_results": {"notes": ["Sound, from the elastic constants by VASP's SCAN: in a polycrystal 2.87 km/s lengthwise and 1.24 in shear, from a bulk modulus of 76.2 GPa, a shear modulus of 19.1 GPa and a density of 12.35 g/cm³. Its acoustic impedance is 35.4 MRayl.", "The three waves' speeds in km/s are 3.07, 1.38 and 0.98 along a; 2.93, 0.98 and 0.98 along c. Over all directions they range from 0.98 to 3.07.", "Debye temperature: 145 K, from a mean speed of 1.39 km/s, which is over the single crystal's directions and weights the slowest waves most.", "Cahill's model gives 0.36 W/(m K) at 300 K for the conductivity that its lattice would have as a glass, which is roughly the least that it could have.", "In SCAN it is a metal, whose electrons carry and scatter heat, so Slack's estimate is left out."]}, "run_times": {"this_calculation": ["The learned potential PET-OMat, finite-difference Hessian to precondition DFT's relaxation, 4 runs (6 atoms): 9 s each on 4 vCPUs (Intel Xeon), summing to 36 s.", "VASP, SCAN relaxation in a fixed cell for the elastic constants, 4 runs (6 atoms, 12×12×12 k-mesh): from 22 min (3 steps) to 43 min (7 steps) on 32 vCPUs, summing to 2.2 h.", "Together these used 69 vCPU-hours."]}}